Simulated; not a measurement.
{"formula": "Sn(SO4)2", "space_group": "C2/m", "property": "Mössbauer parameters", "of": {"nucleus": "119Sn"}, "method": {"name": "r²SCAN+rVV10", "program": "dft", "known_error": "In our tests its isomer shifts missed 27 measured ones by 0.12 mm/s on average, and its splittings were typically a quarter off, and too large for tin(II)."}, "notes": ["The parameters are for atoms at rest. Velocities are for the γ ray of 23.87 keV. The splitting has the sign of eQVzz, for the excited level's tabulated quadrupole moment Q of −132 mb (Stone, IAEA, INDC(NDS)-0833, 2021).", "The isomer shift is against CaSnO₃ or SnO₂, from the density at the nucleus by a straight line that is fitted to the measured shifts of 27 sites. How well it ranks similar crystals hasn't been tested.", "Spin–orbit coupling is left out, which can move the gradients at and beside Sn. In our tests it moved some heavy elements' by next to nothing, and Bi's in Bi₂Se₃ by over half.", "Where the asymmetry is near 1, the signs and Vzz's axis say little.", "The remaining notes are on the crystal's structure and ground state.", "The gap in r²SCAN+rVV10 is typically 20 to 30% too narrow, by our tests."], "structure": {"cell": {"a": 9.703, "b": 6.337, "c": 4.7, "beta": 100.81}, "sites": [["Sn", "2a", 0, 0, 0], ["S", "4i", 0.1976, 0, 0.6645], ["O", "4i", 0.1663, 0, 0.339], ["O", "4i", 0.3451, 0, 0.7613], ["O", "8j", 0.1202, 0.185, 0.7722]], "relaxed_in": "r²SCAN+rVV10", "starting_structure": "a calculated one from the Alexandria database"}, "values": {"sites": {"Sn": {"isomer_shift_mm_per_s": 0.01, "quadrupole_splitting_mm_per_s": 1.04, "Vzz_1e21_V_per_m2": -11.2, "asymmetry": 0.86, "Vzz_axis": "at 86° to its shortest bond (to O)"}}}, "ground_state": {"method": "r²SCAN+rVV10", "program": "dft", "energy_above_hull_meV_per_atom": 106, "magnetic_order": "none"}, "notes_on_the_results": {"notes": ["By Löwdin's projections, Sn's valence shell holds 0.80 s and 1.33 p electrons, of which the p orbital along the axis of Vzz holds 0.46 electrons, and the two across it 0.43 each on average. These counts move charge from anions to cations, so they compare only between sites with like neighbours, and to about 0.03 electron. In our tests an imbalance of under 0.2 electron followed the gradient poorly. In a few test crystals an s electron was worth about +3.6 mm/s of shift, and a p electron −0.4.", "The remaining notes are on the crystal's structure and ground state.", "The crystal lies 106 meV per atom above another structure of this formula, one from the Materials Project in space group Pbca."]}, "run_times": {"this_property": ["r²SCAN+rVV10 single point with electric field gradients (11 atoms, 288 k-points): 7 s on 16 vCPUs (Intel Xeon).", "r²SCAN+rVV10 single point (11 atoms, 288 k-points): 8 s on 16 vCPUs (Intel Xeon).", "Together these used 4.0 vCPU-minutes."]}}